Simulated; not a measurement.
{"formula": "C24H36N2O6", "space_group": "P-1", "property": "orbital make-up of the electronic states", "method": {"name": "r²SCAN+rVV10, with Löwdin's projections of the states", "program": "our DFT code", "known_error": "In our tests on 61 crystals, our DFT code and VASP agreed within 0.05 eV on a centre and 1 point on a share nine times in ten, but another choice of orbitals often changes a share by 10 to 60% of itself, and typically moves a centre by 0.1 eV, or by 0.3 for an early metal's d and 0.7 for a metal's p."}, "notes": ["Our DFT code projects the states on free atoms' orbitals, made orthogonal by Löwdin's method, and our own script averages over energy, so counts and shares are approximate.", "A shell's centre is the mean energy of the middle 80% of its filled states, over all its element's atoms, and its marks are the means around their 10% and 90% points. Its count includes its share of the bonds, so a formally empty shell has one too.", "What a shell has below the lowest energy that is counted, as in the 2s bands of N, O and F, is left out, so its count can be short.", "Energies are from the valence-band top, and states are counted down to −12 eV. A shell may have gaps between its marks, so its centre is a mean and needn't be a level. Weight in a distant band can pull a mark far out, and the centre too.", "The shares of the highest filled and the lowest empty state are means over any states that are degenerate with them. Those within 0.3 eV can differ, since a flatter band nearby can outweigh that state.", "The rest of the states lies in shells that aren't named, such as most elements' outer s, or in no orbital, as between the atoms.", "The remaining notes are on the crystal's structure and ground state.", "In a crystal of molecules, the gap in r²SCAN+rVV10 was typically 35 to 45% narrower than by G₀W₀ in our tests."], "structure": {"cell": {"a": 7.156, "b": 7.995, "c": 9.695, "alpha": 97.84, "beta": 89.23, "gamma": 93.28}, "sites": [["C", "2i", 0.0058, 0.0355, 0.4311], ["C", "2i", 0.1483, 0.0392, 0.6697], ["C", "2i", 0.1335, 0.9616, 0.8037], ["C", "2i", 0.2537, 0.5296, 0.6523], ["C", "2i", 0.3071, 0.5256, 0.789], ["C", "2i", 0.2885, 0.6383, 0.4265], ["C", "2i", 0.2779, 0.7502, 0.1995], ["C", "2i", 0.3513, 0.6343, 0.568], ["C", "2i", 0.3535, 0.7463, 0.3405], ["C", "2i", 0.4617, 0.6248, 0.8435], ["C", "2i", 0.437, 0.2731, 0.2399], ["C", "2i", 0.508, 0.7322, 0.6245], ["H", "2i", -0.0103, 0.324, 0.9758], ["H", "2i", -0.0037, 0.9808, 0.8519], ["H", "2i", 0.0019, 0.8266, 0.5497], ["H", "2i", 0.1397, 0.1767, 0.6916], ["H", "2i", 0.1423, 0.0108, 0.3821], ["H", "2i", 0.1257, 0.417, 0.0906], ["H", "2i", 0.1334, 0.4514, 0.61], ["H", "2i", 0.1499, 0.8259, 0.7845], ["H", "2i", 0.1774, 0.5459, 0.388], ["H", "2i", 0.2273, 0.4462, 0.8533], ["H", "2i", 0.2311, 0.1525, 0.9575], ["H", "2i", 0.2847, 0.0139, 0.621], ["H", "2i", 0.2885, 0.9587, 0.9856], ["H", "2i", 0.314, 0.198, 0.1997], ["H", "2i", 0.408, 0.0565, 0.8666], ["H", "2i", 0.4101, 0.1891, 0.4394], ["H", "2i", 0.4631, 0.8424, 0.3727], ["H", "2i", 0.5036, 0.6223, 0.9501], ["O", "2i", 0.0926, 0.3061, 0.0387], ["O", "2i", 0.1506, 0.6424, 0.1532], ["O", "2i", 0.3452, 0.8683, 0.1348], ["N", "2i", 0.2756, 0.0368, 0.9086]], "relaxed_in": "r²SCAN+rVV10", "starting_structure": "a measured one from the Crystallography Open Database"}, "values": {"filled_shells": {"C 2p": {"electrons_per_atom": 2.8, "centre_eV": -4.65, "lower_mark_eV": -9.0, "upper_mark_eV": -1.2}, "H 1s": {"electrons_per_atom": 0.6, "centre_eV": -5.69, "lower_mark_eV": -9.7, "upper_mark_eV": -2.7}, "O 2p": {"electrons_per_atom": 4.9, "centre_eV": -3.08, "lower_mark_eV": -7.3, "upper_mark_eV": -0.7}, "N 2p": {"electrons_per_atom": 3.9, "centre_eV": -7.25, "lower_mark_eV": -9.4, "upper_mark_eV": -3.7}}, "shares_within_0.3_eV_of_the_valence_band_top_percent": {"C 2p": 93, "O 2p": 6, "the rest": 1}, "shares_within_0.3_eV_of_the_conduction_band_bottom_percent": {"C 2p": 85, "O 2p": 11, "H 1s": 1, "the rest": 4}, "shares_of_the_highest_filled_state_percent": {"C 2p": 93, "O 2p": 6, "the rest": 1}, "shares_of_the_lowest_empty_state_percent": {"C 2p": 83, "O 2p": 12, "H 1s": 1, "the rest": 4}}, "ground_state": {"method": "r²SCAN+rVV10", "program": "our DFT code", "energy_above_hull_meV_per_atom": 111, "magnetic_order": "none"}, "notes_on_the_results": {"notes": ["The remaining notes are on the crystal's structure and ground state.", "Its volume ends 8% smaller than in the measured structure from which it began. The calculation leaves out thermal and zero-point expansion."]}, "run_times": {"this_property": ["Our DFT code, r²SCAN+rVV10 single point with density of states (68 atoms, 48 k-points, 336-point k-mesh for the density of states): 2.1 min on 16 vCPUs (AMD EPYC)."]}}